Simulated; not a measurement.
{"formula": "RbAgSrI4", "space_group": "P2_1/m", "property": "Bader charges", "method": {"name": "r²SCAN+rVV10, with Bader's analysis of the density", "program": "our DFT code", "known_error": "In our tests on over 100 crystals, our DFT code's and VASP's mean charges of an element differed by 0.01 e in the median, and by about 0.3 e at most, in perchlorates, where our DFT code's match a calculation with all the electrons."}, "notes": ["A Bader charge is not an oxidation state: in a salt it's usually smaller, and in an alloy it also counts how the atoms share the space.", "Our own script averages the atoms' charges, and gives any maximum of the density on a bond between two like atoms of a non-metal or metalloid to those atoms.", "The values leave out spin–orbit coupling.", "The remaining notes are on the crystal's structure and ground state.", "r²SCAN+rVV10 puts Cu's and Ag's filled d levels too high, so such a compound's gap is typically 1 to 2 eV too narrow, and can close.", "With spin–orbit coupling a gap in r²SCAN+rVV10 is usually too narrow, so it needn't be nearer the real one than the gap without."], "values": {"mean_charges_e": {"Rb": 0.84, "Ag": 0.26, "Sr": 1.57, "I": -0.67}, "mean_basin_volumes_Å3": {"Rb": 30.7, "Ag": 23.6, "Sr": 21.3, "I": 51.5}}, "structure": {"cell": {"a": 7.519, "b": 8.073, "c": 9.826, "beta": 109.21}, "sites": [["Rb", "2e", 0.1993, 0.25, 0.0448], ["Ag", "2e", 0.7637, 0.25, 0.6792], ["Sr", "2e", 0.2342, 0.25, 0.5605], ["I", "2e", 0.5386, 0.25, 0.3907], ["I", "2e", 0.5771, 0.25, 0.8797], ["I", "4f", 0.0279, 0.5131, 0.7218]], "relaxed_in": "r²SCAN+rVV10", "starting_structure": "a calculated one from the Alexandria database"}, "ground_state": {"method": "r²SCAN+rVV10", "program": "our DFT code", "energy_above_hull_meV_per_atom": 33, "magnetic_order": "none"}, "run_times": {"this_property": ["Our DFT code, r²SCAN+rVV10 single point with Bader charges (14 atoms, 72 k-points): 20 s on 16 vCPUs (Intel Xeon)."]}}